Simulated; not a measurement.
{"formula": "Nd7Pt3", "space_group": "P6_3mc", "property": "electric field gradients and quadrupole couplings", "method": {"name": "r²SCAN", "program": "our DFT code", "known_error": "These runs use's own PAW data, which differ from the ground state's."}, "notes": ["The gradients are for atoms at rest. Vzz is the tensor's principal value of largest size. A site's number counts its element's sites in the structure's order.", "Spin–orbit coupling is left out, which can move the gradients at and beside Pt. In our tests it moved some heavy elements' by next to nothing, and Bi's in Bi₂Se₃ by over half.", "We haven't compared a gradient at Pt with measurement, so the known error doesn't cover it.", "In our tests on five metals of lanthanides with 4f in the core, each relaxed in both codes, our DFT code's and VASP's gradients at atoms other than the lanthanide and Pt differed by up to a quarter, and small ones and their asymmetries by more.", "The remaining notes are on the crystal's structure and ground state.", "Nd is calculated as trivalent, with its 4f electrons held in the core, so their moment and levels are left out. Its PAW file is pslibrary's, regenerated with an added f projector that was set by agreement with VASP.", "The ground state's values with spin–orbit coupling are our DFT code's without it, plus the changes that VASP finds in r²SCAN, since our DFT code can't add it with our PAW files that hold 4f electrons in the core."], "structure": {"cell": {"a": 10.162, "c": 6.478}, "sites": [["Nd", "2b", "1/3", "2/3", 0], ["Nd", "6c", 0.1267, 0.8733, 0.2118], ["Nd", "6c", 0.4631, 0.5369, 0.5166], ["Pt", "6c", 0.1892, 0.8108, 0.7666]], "relaxed_in": "r²SCAN", "starting_structure": "a calculated one from the Materials Project"}, "values": {"sites": {"Nd1": {"Vzz_1e21_V_per_m2": null}, "Nd2": {"Vzz_1e21_V_per_m2": null}, "Nd3": {"Vzz_1e21_V_per_m2": null}, "Pt": {"Vzz_1e21_V_per_m2": 25.9, "asymmetry": 0.62, "Vzz_axis": "at 51° to its shortest bond (to Nd)"}}}, "ground_state": {"method": "r²SCAN", "program": "our DFT code", "energy_above_hull_meV_per_atom": 0, "magnetic_order_without_4f_moments": "none"}, "notes_on_the_results": {"notes": ["In 10²¹ V/m², Vzz comes out as −7.21 (asymmetry 0.00) at Nd1, +12.0 (asymmetry 0.58) at Nd2 and +10.1 (asymmetry 0.79) at Nd3. That isn't given as a value, since the 4f electrons are frozen as a round shell, which leaves out their own gradient.", "By Löwdin's projections in our DFT code, Pt's d orbitals hold 8.99 electrons, and dxy + dx²−y² − (dxz + dyz)/2 − dz² is +0.02, with z along the axis of Vzz. These counts move charge from anions to cations, so they compare only between sites with like neighbours, and to about 0.03 electron. A positive imbalance makes Vzz more positive, but uneven p orbitals, which aren't counted, often outweigh it.", "The gradient at Pt is what is left of large parts that cancel."]}, "run_times": {"this_property": ["Our DFT code, r²SCAN single point with electric field gradients (20 atoms, 490 k-points): 6.2 min on 4 vCPUs (Intel Xeon).", "Our DFT code, r²SCAN single point with electric field gradients on a coarser k-mesh as a check (20 atoms, 200 k-points): 2.5 min on 4 vCPUs (Intel Xeon).", "Our DFT code, r²SCAN single point (20 atoms, 200 k-points): 40 s on 16 vCPUs (AMD EPYC).", "Together these used 45 vCPU-minutes."]}}